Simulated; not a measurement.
{"formula": "Mn2IrTe6", "space_group": "P-31m", "property": "band gap", "method": {"name": "HSE06, without phonons or spin–orbit coupling", "program": "dft", "known_error": "In our tests HSE06 left no gap in two magnets that are measured to have one of about 1 eV or more."}, "notes": ["The calculation keeps the crystal's symmetry, so it could miss a gap that needs orbitals or charges to order, or atoms to pair.", "The remaining notes are on the crystal's structure and ground state.", "r²SCAN+rVV10 can give a metal moments that are too large, or that the real one lacks, and can choose the wrong order."], "values": {"band_gap_eV": 0.0}, "structure": {"cell": {"a": 6.862, "c": 5.694}, "sites": [["Mn", "2c", "1/3", "2/3", 0], ["Ir", "1a", 0, 0, 0], ["Te", "6k", 0.3282, 0, 0.2504]], "relaxed_in": "r²SCAN+rVV10", "starting_structure": "a calculated one from the Alexandria database"}, "ground_state": {"method": "r²SCAN+rVV10", "program": "dft", "energy_above_hull_meV_per_atom": 34, "band_gap_eV": 0.0, "band_gap_with_spin_orbit_eV": 0.0, "magnetic_order": "antiferromagnetic"}, "run_times": {"this_property": ["HSE06 single point with band energies, 2 runs (18 atoms, 48 k-points, bands at 8 k-points, spin-polarised): 1.7 min each on 32 vCPUs (AMD EPYC).", "PBEsol+U single point, 2 runs (18 atoms, 12 k-points, spin-polarised): 9 to 10 s each on 4 vCPUs (AMD EPYC).", "PBEsol+U search for the lowest filling of the orbitals (18 atoms, 12 k-points, spin-polarised, light settings): 12 s on 4 vCPUs (AMD EPYC).", "Together these used 1.9 vCPU-hours."]}}